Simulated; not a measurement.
{"formula": "ZrTi3N", "space_group": "Pm-3m", "property": "electric field gradients and quadrupole couplings", "method": {"name": "r²SCAN", "program": "dft", "known_error": "In our tests on 74 crystals, 83 quadrupole couplings of various elements lay typically 10% from the measured ones, and within 25% four times in five, though small ones can be far off."}, "notes": ["The gradients are for atoms at rest. Vzz is the tensor's principal value of largest size. A coupling is the size of eQVzz/h, for the isotope's tabulated quadrupole moment Q (Stone, IAEA, INDC(NDS)-0833, 2021)."], "structure": {"cell": {"a": 4.239}, "sites": [["Zr", "1a", 0, 0, 0], ["Ti", "3c", 0, 0.5, 0.5], ["N", "1b", 0.5, 0.5, 0.5]], "relaxed_in": "r²SCAN", "starting_structure": "a calculated one from the Open Quantum Materials Database"}, "values": {"sites": {"Zr": {"Vzz_1e21_V_per_m2": 0.0}, "Ti": {"Vzz_1e21_V_per_m2": -7.17, "asymmetry": 0.0, "Vzz_axis": "along ⟨100⟩ (towards a neighbouring N)", "isotope": "49Ti", "quadrupole_coupling_size_MHz": 42.8, "highest_NQR_line_MHz": 9.17}, "N": {"Vzz_1e21_V_per_m2": 0.0}}}, "ground_state": {"method": "r²SCAN", "program": "dft", "energy_above_hull_meV_per_atom": 137, "magnetic_order": "none"}, "notes_on_the_results": {"notes": ["Among the atoms of Ti, Vzz lies along 3 different directions."]}, "run_times": {"this_property": ["r²SCAN single point with electric field gradients, 2 runs (5 atoms): 7 s (2,916 k-points) and 10 s (5,324 k-points) on 4 vCPUs (AMD EPYC)."]}}